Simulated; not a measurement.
{"material": "amorphous Zr₀.₇Mg₀.₃O₁.₇ on GaN", "family": "amorphous insulators on GaN and silicon carbide", "design": {"channel": "GaN", "host": "Zr", "guest": "Mg", "share": 0.3, "nitrogen": 0}, "what": "one cell of amorphous Zr₀.₇Mg₀.₃O₁.₇", "formula": "Mg12Zr28O68", "method": "Quenched from the melt with the learned potential PET-MAD, which also gave the vibrations, and relaxed with its cell in r²SCAN (our DFT code). The gap with vibrations is from one snapshot, so its difference from the gap at rest is noisy. A gap is at Γ. It passes over one filled level for every 20 anions, and up to as many empty ones that are spread over fewer than ten atoms. The optical permittivity is from r²SCAN in VASP.", "check_against_measurements": {"summary": "Barriers for holes were compared with 18 photoemission values from three groups, mostly of simple oxides on GaN. A change of insulator within one group's values was 0.63 eV off, against 1.03 eV for predicting no change, but among the metal oxides alone it was hardly better than predicting no change. Barriers for electrons failed the same check (1.6 eV off, no better than no change), and oxynitrides, the interface's own dipole and the other properties are unchecked.", "properties": {"barrier for holes": {"bar": "missed, with an error in a change of 0.63 eV, where 0.5 was allowed and predicting no change gives 1.03", "least_change_taken_as_resolved": "0.65 eV"}}, "failed": {"barrier for electrons": "an error in a change of 1.63 eV, against a bar of 0.50 and 1.60 for predicting no change"}}, "caveats": ["The hybrid's gaps of these glasses can miss those of real films by about 2 eV either way. Silica's is 9.9 eV against a measured 8.9 (Afanas'ev and Stesmans, 2000), and MgO's barriers on GaN are 2.3 eV for holes and 0.1 for electrons, against a measured 1.2 and 2.8 (Supardan and colleagues, 2019)."], "caution": "Some of these results are doubtful; see the notes after them.", "quench_ps": 13.8, "partly_crystallised": false, "density_g_cm3": 4.618, "optical_permittivity_zz": 3.996, "gap_ev": {"r2scan": 4.175, "hse06": 5.256, "dielectric_dependent_pbe0": 6.026, "dielectric_dependent_pbe0_with_vibrations": 5.757}, "cations": {"Mg": {"anions_around": 4.917, "median_bond_angstrom": 2.047}, "Zr": {"anions_around": 6.143, "median_bond_angstrom": 2.118}}, "largest_force_left_ev_angstrom": 0.043, "structure_from_learned_potential": {"lattice_angstrom": [[11.266, 0.0, 0.0], [0.0, 11.266, 0.0], [0.0, 0.0, 11.266]], "sites_fractional": [["O", 0.1876, 0.6046, 0.4967], ["Mg", 0.9311, 0.5914, 0.719], ["O", 0.5808, 0.0274, 0.8004], ["O", 0.3002, 0.3429, 0.4842], ["Zr", 0.6925, 0.6531, 0.8917], ["Mg", 0.7833, 0.8791, 0.0513], ["O", 0.7102, 0.8122, 0.2981], ["O", 0.2256, 0.1436, 0.4073], ["Mg", 0.2169, 0.959, 0.8472], ["O", 0.7964, 0.714, 0.725], ["O", 0.8837, 0.176, 0.5966], ["Zr", 0.6415, 0.5334, 0.4594], ["Zr", 0.9984, 0.3218, 0.6891], ["O", 0.1783, 0.7394, 0.1377], ["O", 0.1458, 0.9471, 0.5325], ["O", 0.7746, 0.3919, 0.4456], ["Zr", 0.0785, 0.8878, 0.1178], ["Zr", 0.526, 0.8445, 0.2238], ["O", 0.6941, 0.0543, 0.3668], ["O", 0.3601, 0.8541, 0.9029], ["O", 0.8535, 0.2993, 0.7837], ["O", 0.1919, 0.7144, 0.7571], ["O", 0.0373, 0.35, 0.3289], ["O", 0.6152, 0.5056, 0.7941], ["O", 0.987, 0.7438, 0.6227], ["Zr", 0.0856, 0.1736, 0.2823], ["Zr", 0.3624, 0.2845, 0.3189], ["O", 0.072, 0.5065, 0.0421], ["O", 0.0181, 0.6139, 0.3163], ["O", 0.5247, 0.4304, 0.546], ["O", 0.4899, 0.3734, 0.2063], ["O", 0.8346, 0.9656, 0.7065], ["O", 0.9371, 0.8223, 0.2348], ["Zr", 0.7794, 0.2083, 0.4302], ["Zr", 0.8223, 0.1813, 0.0774], ["Zr", 0.6968, 0.412, 0.1684], ["O", 0.8219, 0.6296, 0.4376], ["O", 0.9987, 0.2099, 0.1294], ["O", 0.4186, 0.2486, 0.6621], ["O", 0.233, 0.7957, 0.387], ["Zr", 0.753, 0.1404, 0.7401], ["O", 0.4333, 0.1108, 0.9964], ["Zr", 0.3765, 0.71, 0.783], ["Zr", 0.9285, 0.8359, 0.8203], ["O", 0.8014, 0.6865, 0.0696], ["O", 0.4686, 0.6161, 0.419], ["O", 0.8286, 0.0189, 0.1484], ["O", 0.1309, 0.9983, 0.2542], ["Zr", 0.9405, 0.4763, 0.4092], ["Mg", 0.5045, 0.7701, 0.5181], ["O", 0.2588, 0.2196, 0.19], ["Zr", 0.5546, 0.0406, 0.4871], ["Zr", 0.8372, 0.9557, 0.3156], ["Mg", 0.4639, 0.5515, 0.2439], ["O", 0.2993, 0.5061, 0.3039], ["O", 0.8263, 0.5291, 0.8549], ["Zr", 0.7964, 0.7722, 0.5564], ["Zr", 0.1685, 0.767, 0.5829], ["O", 0.3147, 0.6136, 0.9327], ["Zr", 0.9945, 0.0185, 0.6029], ["O", 0.6377, 0.8931, 0.5737], ["O", 0.6515, 0.2757, 0.0386], ["Zr", 0.2792, 0.1662, 0.5894], ["Zr", 0.7205, 0.3803, 0.893], ["O", 0.3702, 0.9473, 0.2059], ["O", 0.6225, 0.265, 0.7824], ["O", 0.8913, 0.9119, 0.4832], ["Zr", 0.1473, 0.5659, 0.8926], ["Mg", 0.9111, 0.5606, 0.0027], ["O", 0.4422, 0.7032, 0.1652], ["O", 0.6402, 0.67, 0.5633], ["Mg", 0.4764, 0.2815, 0.0503], ["O", 0.7526, 0.8336, 0.8916], ["O", 0.66, 0.1631, 0.566], ["O", 0.6059, 0.8999, 0.0802], ["Zr", 0.8294, 0.6761, 0.2474], ["Mg", 0.5083, 0.9472, 0.9496], ["Zr", 0.4513, 0.1575, 0.82], ["Mg", 0.6568, 0.8783, 0.7497], ["Mg", 0.2995, 0.0699, 0.1018], ["Zr", 0.4861, 0.4079, 0.7289], ["O", 0.2986, 0.0852, 0.7619], ["O", 0.3774, 0.0253, 0.538], ["O", 0.8483, 0.3741, 0.0383], ["O", 0.0607, 0.9495, 0.7582], ["Mg", 0.3267, 0.749, 0.0451], ["O", 0.6448, 0.5556, 0.2759], ["O", 0.3584, 0.7701, 0.613], ["Zr", 0.2922, 0.965, 0.3762], ["O", 0.1033, 0.1834, 0.6373], ["O", 0.9566, 0.8825, 0.9894], ["O", 0.5539, 0.7438, 0.8144], ["O", 0.1817, 0.9821, 0.0136], ["Mg", 0.9953, 0.3881, 0.1464], ["O", 0.7986, 0.121, 0.9134], ["O", 0.9318, 0.1159, 0.3714], ["O", 0.6523, 0.5123, 0.0173], ["O", 0.9611, 0.4635, 0.589], ["Zr", 0.1883, 0.6469, 0.2996], ["O", 0.364, 0.5348, 0.6916], ["O", 0.86, 0.492, 0.2268], ["Zr", 0.3455, 0.5152, 0.5067], ["O", 0.428, 0.3299, 0.8874], ["O", 0.4772, 0.8909, 0.3942], ["O", 0.7604, 0.2576, 0.2468], ["O", 0.0975, 0.4326, 0.7856], ["O", 0.9986, 0.6689, 0.8727], ["O", 0.4677, 0.1576, 0.3658]]}, "structure_after_r2scan": {"lattice_angstrom": [[11.061, 0.141, 0.069], [0.141, 11.395, 0.182], [0.069, 0.182, 11.228]], "sites_fractional": [["O", 0.1835, 0.6127, 0.4997], ["Mg", 0.933, 0.5804, 0.7173], ["O", 0.5851, 0.0266, 0.7949], ["O", 0.292, 0.3497, 0.4814], ["Zr", 0.6945, 0.6545, 0.8983], ["Mg", 0.7855, 0.9371, 0.0168], ["O", 0.7105, 0.8115, 0.2993], ["O", 0.2335, 0.1548, 0.3914], ["Mg", 0.2116, 0.9657, 0.845], ["O", 0.7912, 0.7133, 0.7259], ["O", 0.8753, 0.1826, 0.6058], ["Zr", 0.6378, 0.5336, 0.4564], ["Zr", 0.9927, 0.3138, 0.6973], ["O", 0.1731, 0.7545, 0.1398], ["O", 0.1386, 0.952, 0.5172], ["O", 0.7649, 0.3848, 0.4405], ["Zr", 0.0661, 0.904, 0.1153], ["Zr", 0.5283, 0.855, 0.2189], ["O", 0.6923, 0.0516, 0.3661], ["O", 0.348, 0.8521, 0.8987], ["O", 0.8557, 0.2815, 0.8086], ["O", 0.191, 0.7085, 0.7583], ["O", 0.0426, 0.3454, 0.3357], ["O", 0.5996, 0.5116, 0.8034], ["O", 0.9842, 0.7315, 0.6204], ["Zr", 0.0725, 0.1689, 0.2979], ["Zr", 0.3727, 0.2933, 0.318], ["O", 0.0818, 0.4998, 0.0383], ["O", 0.0169, 0.6032, 0.3116], ["O", 0.5191, 0.435, 0.5496], ["O", 0.5052, 0.3871, 0.2194], ["O", 0.8386, 0.9691, 0.7112], ["O", 0.9407, 0.8139, 0.2404], ["Zr", 0.7687, 0.204, 0.4378], ["Zr", 0.8307, 0.1907, 0.0826], ["Zr", 0.6942, 0.4125, 0.1741], ["O", 0.8194, 0.6208, 0.4357], ["O", 0.0114, 0.2173, 0.1363], ["O", 0.4115, 0.2573, 0.6632], ["O", 0.2328, 0.7988, 0.3886], ["Zr", 0.7501, 0.1357, 0.7531], ["O", 0.4344, 0.0978, 0.9867], ["Zr", 0.3785, 0.7099, 0.7844], ["Zr", 0.9356, 0.8226, 0.8124], ["O", 0.8085, 0.667, 0.0645], ["O", 0.4657, 0.6191, 0.4166], ["O", 0.8735, 0.0212, 0.1526], ["O", 0.134, 0.0054, 0.2533], ["Zr", 0.9375, 0.4695, 0.4099], ["Mg", 0.503, 0.767, 0.5143], ["O", 0.3166, 0.2315, 0.1662], ["Zr", 0.5531, 0.0335, 0.4908], ["Zr", 0.8348, 0.9454, 0.3158], ["Mg", 0.4661, 0.565, 0.2404], ["O", 0.298, 0.5182, 0.3006], ["O", 0.8218, 0.521, 0.8496], ["Zr", 0.7946, 0.759, 0.5519], ["Zr", 0.1659, 0.7732, 0.5851], ["O", 0.3201, 0.6112, 0.9352], ["Zr", 0.9861, 0.0214, 0.5933], ["O", 0.6394, 0.8831, 0.5732], ["O", 0.6498, 0.2776, 0.0435], ["Zr", 0.28, 0.1755, 0.5826], ["Zr", 0.7112, 0.3835, 0.8963], ["O", 0.3731, 0.9585, 0.207], ["O", 0.6216, 0.2682, 0.784], ["O", 0.8866, 0.9043, 0.4843], ["Zr", 0.1562, 0.557, 0.8845], ["Mg", 0.9163, 0.545, 0.9933], ["O", 0.4474, 0.7175, 0.1577], ["O", 0.6366, 0.6617, 0.5662], ["Mg", 0.4638, 0.2706, 0.0574], ["O", 0.7593, 0.8283, 0.8936], ["O", 0.6574, 0.1476, 0.5756], ["O", 0.6135, 0.917, 0.0778], ["Zr", 0.8302, 0.6703, 0.2384], ["Mg", 0.5061, 0.9338, 0.9394], ["Zr", 0.4486, 0.1572, 0.8185], ["Mg", 0.665, 0.8765, 0.7477], ["Mg", 0.2981, 0.0751, 0.0973], ["Zr", 0.4781, 0.4098, 0.7342], ["O", 0.2965, 0.0892, 0.757], ["O", 0.372, 0.029, 0.5336], ["O", 0.8514, 0.3728, 0.0409], ["O", 0.07, 0.9309, 0.7382], ["Mg", 0.3198, 0.7468, 0.0421], ["O", 0.6491, 0.5663, 0.2715], ["O", 0.3584, 0.7749, 0.615], ["Zr", 0.2876, 0.9654, 0.3751], ["O", 0.0999, 0.1824, 0.6294], ["O", 0.9638, 0.8821, 0.9744], ["O", 0.5524, 0.757, 0.8306], ["O", 0.174, 0.9976, 0.0108], ["Mg", 0.0059, 0.3901, 0.1534], ["O", 0.789, 0.0976, 0.9349], ["O", 0.9309, 0.1087, 0.3951], ["O", 0.6491, 0.511, 0.0218], ["O", 0.9461, 0.4517, 0.5927], ["Zr", 0.183, 0.6569, 0.2997], ["O", 0.3523, 0.5355, 0.6939], ["O", 0.8611, 0.483, 0.2323], ["Zr", 0.3401, 0.5162, 0.5062], ["O", 0.4203, 0.3251, 0.8905], ["O", 0.4776, 0.8931, 0.3936], ["O", 0.766, 0.2483, 0.2472], ["O", 0.0919, 0.4293, 0.7822], ["O", 0.9976, 0.6554, 0.8687], ["O", 0.4861, 0.1807, 0.3877]]}, "notes_on_the_results": {"known_limit": "Against 12 measured cases on GaN and SiC, ten of this method's conduction edges were within about 0.8 eV, as often high as low. MgO's was about 3 eV too low, and that of an oxide of Al and Ti 1.5 eV too high. So a change in the barrier for electrons between insulators was no better than predicting none. "}, "run_times": ["r²SCAN and HSE06 on the channel's crystal in our DFT code (4 atoms): 11 s on 16 vCPUs (Intel Xeon).", "melt, quench and vibrations of the glass with PET-MAD, 6 runs (108 atoms): 1,157 to 1,258 s each on 4 vCPUs (Intel Xeon).", "r²SCAN relaxation of the glass in our DFT code, 6 runs (108 atoms): 94 to 515 s each on 16 vCPUs (AMD EPYC, Intel Xeon).", "levels of the glass in our DFT code, once with HSE06 and twice with dielectric-dependent PBE0, 6 runs (108 atoms): 250 to 481 s each on 16 vCPUs (AMD EPYC).", "melt and quench of the insulator on the channel with PET-MAD, 10 runs (285 atoms): 736 to 1,942 s each on 16 vCPUs (AMD EPYC, Intel Xeon).", "r²SCAN relaxation of the stack in our DFT code, 10 runs (375 atoms): 275 to 1,106 s each on 16 vCPUs (AMD EPYC, Intel Xeon)."]}